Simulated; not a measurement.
{"formula": "Co2Ge3Se3", "space_group": "R-3", "property": "band gap", "method": {"name": "HSE06, without phonons or spin–orbit coupling, but for the values that name the coupling", "program": "dft", "known_error": "In our tests on eight compounds of Cr, Fe, Co or Ni without moments, HSE06's gap was always wider than the measured one, by 0.5 to 2.3 eV, about as much as it lay above plain r²SCAN's."}, "notes": ["If this gap lies between the filled and the empty d levels of Co, HSE06 may overstate it, since in pyrite it sets such levels over 1 eV farther apart than GW does (Zhang and Jiang, 2021, Front. Chem. 9, 747972).", "Coordinates of k are in the reciprocal axes of the conventional cell."], "structure": {"cell": {"a": 11.719, "c": 14.382}, "sites": [["Co", "6c", 0, 0, 0.2499], ["Co", "18f", 0.0009, 0.5001, 0.2517], ["Ge", "18f", 0.004, 0.167, 0.8396], ["Ge", "18f", 0.0575, 0.7864, 0.4433], ["Se", "18f", 0.0186, 0.1803, 0.3344], ["Se", "18f", 0.0541, 0.601, 0.6006]], "relaxed_in": "r²SCAN", "starting_structure": "a calculated one from the Materials Project"}, "values": {"band_gap_eV": 1.15, "gap_type": "indirect", "valence_top_at": "Γ", "conduction_bottom_at": "zone-boundary point k = (0, 0, 1.5)", "least_direct_gap_eV": 1.28, "least_direct_gap_at": "Γ", "band_gap_with_spin_orbit_eV": 1.14}, "ground_state": {"method": "r²SCAN", "program": "dft", "energy_above_hull_meV_per_atom": 0, "band_gap_eV": 0.74, "magnetic_order": "none"}, "notes_on_the_results": {"notes": ["The gap with spin–orbit coupling is HSE06's, less the 0.01 eV that the coupling takes from the gap in r²SCAN on this structure."]}, "run_times": {"this_property": ["HSE06 single point with band energies (32 atoms, 32 k-points, bands at 1 k-point): 73 s on 32 vCPUs (AMD EPYC).", "HSE06 single point (32 atoms, 32 k-points): 60 s on 32 vCPUs (AMD EPYC).", "r²SCAN+SOC single point with band energies (32 atoms, 32 k-points, with a search for the band edges over many further k-points): 50 s on 16 vCPUs (AMD EPYC).", "Together these used 84 vCPU-minutes.", "Of these, the runs added for a study of the band edges with spin–orbit coupling (methods run: r²SCAN+SOC) used 13 vCPU-minutes.", "A calculation may also rest on runs that weren't added for it."]}}